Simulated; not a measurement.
{"material": "amorphous SiO₂/largely crystalline HfO₂ with an oxide layer of 75% Dy and 25% Lu", "family": "dipole layers between amorphous silica and largely crystalline hafnia", "design": {"dopant": "Dy", "codopant": "Lu", "share": 25}, "added_cations_1e14_per_cm2": {"Dy": 5.44, "Lu": 1.81}, "method": "Learned potentials made this structure. NEP89 quenched the two films, and PET-MAD relaxed them, and then, with every mass set to 25 u, melted the middle of the stack at 5000 K, held it at 3200 K for 4.5 ps, cooled it to 1400 K in 9 ps and then to 100 K, and relaxed it. r²SCAN in our DFT code at 500 eV (PAW, Γ point, dipole correction) then relaxed it for up to 12 steps, towards 0.12 eV/Å. Atoms tagged 0 stayed where the potentials put them, and those tagged 2 moved as one body. The undoped stacks' and crystalline oxides' values were calculated beforehand in our DFT code, with the same PAW files. A threshold shift is the vacuum step of a blank, which is the same stack with a layer of HfO₂, less this stack's. The learned potential is poor for open 4f shells, so it melted Y in place of Dy, and only the DFT relaxation tells the two apart. There Dy is trivalent, with its 4f electrons held in the core, so their levels are left out of the gap.", "check_against_measurements": "This method missed its check: for six elements, differences between mean shifts were 0.32 V off, where 0.25 was allowed and predicting no change gives 0.44. That supports a large change's direction, and not its size. The other quantities are unchecked. Measured with Dy alone, in other stacks: about −0.25 V from a 1 nm cap, of which an unknown share reached the interface (Van Elshocht et al., Journal of Vacuum Science and Technology B 27, 209, 2009). No measured shift was compared for Lu.", "limits": "There is no silicon channel, gate metal or fixed charge, and the layer was put at the interface by hand. The potentials have no explicit long-range electrostatics. PET-MAD's energies favour large dipoles more than r²SCAN's do, so it probably exaggerates differences between layers. The slab's free faces can set its gap. The melt's height is fixed by an assumed volume for each oxide, which the added thickness mostly repeats.", "note": "This is one small glass. Its step scatters from glass to glass by 0.6 to 1.2 V, depending on the layer, so only the mean of many is a prediction. A state's shares are as our DFT code divides it among the atoms, and another division would give other shares.", "caution": "Some of these results are doubtful; see the notes after them.", "zero_of_the_shifts": "The blank only adds HfO₂ to HfO₂, which should shift nothing, yet its vacuum step lies 0.26 ± 0.05 V from that of the stack with no layer, for an unknown cause. So the zero of these shifts is unsure by about that much, and those from the blank were mostly more negative than the measured ones.", "threshold_shift_of_all_cells_V": {"mean": -0.38, "standard_error": 0.07, "cells": 128, "mean_from_the_stack_with_no_layer": -0.116}, "r2SCAN": {"vacuum_step_hafnia_less_silica_eV": -1.206, "slab_gap_eV": 3.933, "highest_filled_state_shares": {"O": 0.89, "Si": 0.01, "Hf": 0.01, "Dy": 0.02, "Lu": 0.06}, "lowest_empty_state_shares": {"O": 0.39, "Si": 0.0, "Hf": 0.61, "Dy": 0.0, "Lu": 0.0}, "threshold_shift_V": -0.217, "largest_force_left_eV_per_angstrom": 0.241, "dopants": {"Dy": {"effective_coordination_number": 4.89, "oxygen_bond_angstrom": 2.254, "share_of_its_oxygens_on_Si": 0.54, "share_of_its_oxygens_on_Hf": 0.39}, "Lu": {"effective_coordination_number": 5.74, "oxygen_bond_angstrom": 2.238, "share_of_its_oxygens_on_Si": 0.69, "share_of_its_oxygens_on_Hf": 0.23}}, "Si_O_Si_bridges": 40, "oxygens_on_one_Si": 16, "O_O_bonds": 0}, "structure_from_the_learned_potentials": {"cell_angstrom": [10.5, 10.5, 29.0], "elements": "O O Si O O O O O O Si Si O Si Si Si O O O Si O O O Si O O O Si Si O O Si O O O Si O Si O O Si O O O O O Si O Si O Si Si O O Si Si Si O O O O O Si O O O O Si Si O O O O Hf Hf O Hf O O Hf O Hf O O Hf Hf O Hf O Hf O O O O O O Hf O O O O O Hf O Hf O O Hf Hf O O Hf O O O O O O O O O Hf O O O O Hf O O Hf Hf Hf O O Hf O Hf Hf O O O O O Hf O Dy O Dy O Dy O O O Dy O O Dy O O Dy O O Lu Lu O", "tags": "10000100011111010100010000011110100100011101110110011100100100010010101011121212111122212122221111112211112121212221212212112212111122222222112211111111111111111111", "positions_angstrom": [[5.193, 4.488, 10.024], [2.27, 1.735, 8.297], [4.449, 5.534, 6.099], [8.019, 7.15, 5.107], [8.524, 3.012, 6.331], [0.259, 4.447, 10.601], [5.318, 6.712, 5.358], [0.569, 9.319, 8.547], [6.514, 10.289, 7.597], [1.849, 1.702, 9.885], [0.154, 7.825, 13.065], [5.611, 8.708, 9.497], [7.855, 9.31, 14.16], [2.174, 9.493, 11.808], [6.81, 8.898, 8.414], [8.314, 0.228, 14.679], [5.598, 1.404, 5.734], [8.304, 9.018, 9.111], [6.651, 0.181, 5.999], [6.735, 7.722, 7.304], [9.37, 0.597, 7.75], [4.97, 1.318, 13.424], [8.494, 4.187, 7.444], [1.124, 5.967, 8.222], [9.398, 8.479, 6.798], [2.342, 7.92, 7.076], [1.857, 1.486, 6.709], [9.841, 3.256, 9.994], [2.755, 2.73, 10.716], [0.909, 9.503, 15.814], [7.739, 2.684, 12.034], [7.057, 4.287, 8.144], [4.84, 5.596, 12.973], [2.818, 5.676, 6.005], [5.484, 4.293, 8.489], [10.029, 6.343, 12.82], [4.62, 2.615, 6.232], [8.17, 0.663, 5.562], [8.886, 5.684, 7.028], [4.225, 9.492, 9.99], [1.06, 1.825, 13.934], [3.314, 8.625, 11.007], [1.88, 10.378, 6.477], [10.291, 1.655, 16.472], [0.238, 1.923, 10.099], [0.73, 5.926, 9.842], [4.791, 5.529, 7.694], [1.16, 7.928, 15.785], [4.875, 0.124, 11.035], [1.972, 9.331, 7.71], [1.638, 6.504, 6.756], [8.378, 3.193, 10.638], [9.15, 8.624, 13.157], [6.276, 5.046, 13.285], [9.27, 1.555, 6.427], [6.573, 7.714, 5.685], [2.561, 10.1, 13.222], [0.367, 1.914, 6.15], [4.869, 4.063, 5.499], [8.963, 2.744, 13.072], [4.868, 2.918, 7.833], [9.285, 6.987, 6.145], [3.149, 9.836, 8.702], [6.5, 3.602, 12.529], [9.59, 3.572, 8.472], [6.321, 9.27, 5.212], [5.858, 0.393, 12.392], [9.541, 9.507, 8.054], [2.018, 0.356, 10.848], [3.066, 2.214, 5.912], [9.852, 6.764, 9.992], [0.346, 6.641, 5.754], [4.864, 4.524, 19.644], [8.382, 4.324, 19.714], [10.167, 0.224, 20.081], [3.13, 0.765, 22.356], [6.64, 0.616, 20.251], [8.38, 9.857, 21.877], [4.901, 9.947, 19.8], [6.628, 7.452, 23.891], [10.112, 1.736, 18.495], [10.079, 3.133, 20.066], [10.086, 5.697, 20.181], [6.661, 1.889, 18.26], [10.129, 6.013, 22.367], [3.126, 4.638, 23.841], [8.383, 3.348, 23.464], [4.744, 6.053, 18.215], [4.881, 8.6, 23.462], [6.394, 8.683, 19.486], [1.381, 7.129, 22.075], [4.878, 1.883, 22.071], [4.88, 7.131, 22.073], [3.128, 9.889, 23.824], [3.422, 8.656, 19.371], [8.206, 9.739, 19.741], [1.345, 2.871, 18.315], [9.727, 4.356, 15.014], [8.265, 0.49, 18.234], [8.773, 8.115, 18.776], [10.128, 7.451, 23.89], [3.13, 6.012, 22.368], [6.55, 3.297, 19.758], [1.368, 4.262, 19.802], [4.793, 3.259, 17.824], [1.569, 0.41, 18.106], [6.629, 6.015, 22.365], [3.174, 1.915, 18.324], [10.134, 2.198, 23.884], [7.593, 8.069, 15.17], [8.38, 8.602, 23.462], [8.486, 2.958, 18.122], [8.385, 4.607, 21.885], [1.384, 1.882, 22.065], [1.375, 9.854, 21.877], [1.381, 5.535, 18.233], [6.632, 9.894, 23.834], [3.128, 0.605, 20.219], [4.885, 9.855, 21.878], [10.134, 4.641, 23.842], [1.566, 9.765, 19.71], [3.13, 2.195, 23.891], [6.672, 5.784, 20.162], [10.316, 7.103, 16.299], [4.875, 4.605, 21.885], [4.879, 3.348, 23.466], [8.427, 5.569, 18.039], [6.63, 4.641, 23.836], [1.38, 0.884, 15.617], [2.89, 6.923, 18.444], [10.129, 6.703, 18.305], [3.083, 5.786, 20.238], [8.378, 7.132, 22.073], [10.132, 0.763, 22.358], [6.63, 2.201, 23.887], [1.38, 8.598, 23.462], [6.63, 0.766, 22.359], [3.132, 7.449, 23.893], [10.129, 9.892, 23.833], [8.381, 1.882, 22.071], [6.603, 4.719, 14.882], [4.916, 0.661, 18.231], [1.382, 3.347, 23.463], [1.38, 4.603, 21.882], [8.614, 2.327, 15.256], [0.804, 8.616, 11.821], [0.437, 3.967, 13.296], [3.11, 1.813, 16.199], [6.779, 6.972, 18.295], [2.491, 7.488, 16.575], [1.027, 8.005, 19.027], [6.632, 2.066, 16.247], [3.562, 4.848, 11.397], [7.125, 1.215, 11.794], [2.043, 6.192, 10.685], [4.941, 2.966, 15.464], [1.252, 7.582, 14.198], [3.244, 3.284, 19.889], [8.405, 7.303, 11.36], [6.601, 9.523, 13.01], [2.646, 3.785, 13.184], [2.912, 1.704, 12.684], [8.586, 6.105, 14.801], [7.488, 6.047, 12.83]]}, "structure_after_r2SCAN": {"cell_angstrom": [10.5, 10.5, 29.0], "elements": "O O Si O O O O O O Si Si O Si Si Si O O O Si O O O Si O O O Si Si O O Si O O O Si O Si O O Si O O O O O Si O Si O Si Si O O Si Si Si O O O O O Si O O O O Si Si O O O O Hf Hf O Hf O O Hf O Hf O O Hf Hf O Hf O Hf O O O O O O Hf O O O O O Hf O Hf O O Hf Hf O O Hf O O O O O O O O O Hf O O O O Hf O O Hf Hf Hf O O Hf O Hf Hf O O O O O Hf O Dy O Dy O Dy O O O Dy O O Dy O O Dy O O Lu Lu O", "tags": "10000100011111010100010000011110100100011101110110011100100100010010101011121212111122212122221111112211112121212221212212112212111122222222112211111111111111111111", "positions_angstrom": [[5.212, 4.471, 10.035], [2.27, 1.735, 8.297], [4.449, 5.534, 6.099], [8.019, 7.15, 5.107], [8.524, 3.012, 6.331], [0.182, 4.532, 10.602], [5.318, 6.712, 5.358], [0.569, 9.319, 8.547], [6.514, 10.289, 7.597], [1.796, 1.85, 9.853], [0.195, 8.015, 12.891], [5.601, 8.688, 9.486], [7.867, 9.509, 14.106], [2.141, 9.666, 11.746], [6.81, 8.898, 8.414], [8.288, 0.46, 14.516], [5.598, 1.404, 5.734], [8.3, 9.04, 9.118], [6.651, 0.181, 5.999], [6.735, 7.722, 7.304], [9.37, 0.597, 7.75], [5.017, 1.444, 13.236], [8.494, 4.187, 7.444], [1.124, 5.967, 8.222], [9.398, 8.479, 6.798], [2.342, 7.92, 7.076], [1.857, 1.486, 6.709], [9.772, 3.328, 10.006], [2.642, 2.964, 10.64], [0.803, 9.763, 15.34], [7.775, 2.82, 11.944], [7.057, 4.287, 8.144], [4.911, 5.592, 13.103], [2.818, 5.676, 6.005], [5.484, 4.293, 8.489], [10.09, 6.552, 12.622], [4.62, 2.615, 6.232], [8.17, 0.663, 5.562], [8.886, 5.684, 7.028], [4.229, 9.522, 9.968], [1.119, 2.055, 13.556], [3.288, 8.728, 11.028], [1.88, 10.378, 6.477], [10.354, 1.981, 16.013], [0.186, 1.999, 10.109], [0.708, 5.982, 9.83], [4.791, 5.529, 7.694], [1.328, 8.266, 15.328], [4.931, 0.18, 10.926], [1.972, 9.331, 7.71], [1.638, 6.504, 6.756], [8.249, 3.369, 10.509], [9.169, 8.716, 13.226], [6.463, 5.315, 13.245], [9.27, 1.555, 6.427], [6.573, 7.714, 5.685], [2.543, 10.291, 13.152], [0.367, 1.914, 6.15], [4.869, 4.063, 5.499], [9.132, 2.851, 12.795], [4.868, 2.918, 7.833], [9.285, 6.987, 6.145], [3.149, 9.836, 8.702], [6.666, 3.744, 12.707], [9.59, 3.572, 8.472], [6.321, 9.27, 5.212], [5.911, 0.498, 12.272], [9.541, 9.507, 8.054], [2.097, 0.512, 10.765], [3.066, 2.214, 5.912], [9.864, 6.865, 9.877], [0.346, 6.641, 5.754], [4.943, 5.081, 19.045], [8.358, 4.904, 19.084], [10.216, 0.758, 19.473], [3.178, 1.295, 21.757], [6.666, 1.111, 19.672], [8.428, 10.387, 21.278], [4.96, 10.432, 19.211], [6.677, 7.982, 23.291], [10.072, 2.287, 17.973], [10.065, 3.712, 19.477], [10.102, 6.247, 19.607], [6.62, 2.406, 17.662], [10.178, 6.543, 21.768], [3.174, 5.169, 23.242], [8.431, 3.878, 22.864], [4.828, 6.613, 17.644], [4.929, 9.13, 22.862], [6.433, 9.232, 18.687], [1.429, 7.659, 21.476], [4.927, 2.413, 21.471], [4.928, 7.661, 21.473], [3.176, 10.419, 23.225], [3.453, 9.145, 18.939], [8.226, 10.252, 19.122], [1.368, 3.299, 17.8], [9.846, 4.566, 14.699], [8.269, 1.033, 17.654], [8.837, 8.649, 18.171], [10.176, 7.981, 23.291], [3.178, 6.542, 21.768], [6.586, 3.817, 19.168], [1.429, 4.742, 19.227], [4.796, 3.784, 17.26], [1.756, 0.811, 17.466], [6.677, 6.545, 21.765], [3.231, 2.415, 17.775], [10.182, 2.728, 23.285], [7.522, 8.347, 15.214], [8.428, 9.133, 22.863], [8.486, 3.49, 17.476], [8.433, 5.137, 21.285], [1.432, 2.413, 21.466], [1.424, 10.384, 21.278], [1.475, 6.041, 17.712], [6.68, 10.425, 23.234], [3.175, 1.139, 19.632], [4.933, 10.386, 21.279], [10.183, 5.171, 23.242], [1.629, 10.285, 19.128], [3.178, 2.725, 23.291], [6.753, 6.308, 19.532], [10.515, 7.37, 15.794], [4.924, 5.135, 21.286], [4.927, 3.878, 22.866], [8.505, 6.117, 17.34], [6.678, 5.172, 23.236], [1.439, 1.114, 15.257], [2.986, 7.438, 17.957], [10.198, 7.232, 17.822], [3.164, 6.296, 19.681], [8.427, 7.662, 21.474], [10.18, 1.294, 21.758], [6.678, 2.731, 23.287], [1.428, 9.128, 22.863], [6.678, 1.296, 21.76], [3.18, 7.979, 23.294], [10.177, 10.423, 23.233], [8.429, 2.412, 21.472], [6.899, 5.223, 14.813], [4.935, 1.156, 17.665], [1.431, 3.877, 22.864], [1.428, 5.133, 21.283], [8.584, 2.62, 14.957], [0.675, 8.936, 11.646], [0.566, 4.124, 13.052], [3.144, 2.224, 15.67], [6.856, 7.587, 17.359], [2.705, 8.016, 16.083], [1.099, 8.539, 18.428], [6.532, 2.507, 15.699], [3.649, 5.001, 11.393], [7.145, 1.365, 11.676], [1.996, 6.229, 10.731], [4.792, 3.467, 14.856], [1.506, 7.8, 13.781], [3.298, 3.821, 19.317], [8.487, 7.605, 11.226], [6.663, 9.636, 12.891], [2.962, 3.872, 13.18], [3.013, 1.835, 12.511], [8.793, 6.338, 14.686], [7.499, 6.319, 12.543]]}, "notes_on_the_results": {"known_limit": "Where our DFT code holds a lanthanide's 4f shell in the core, it uses pslibrary's PAW files with an added f projector. That projector was set by agreement with VASP, so a repeat in VASP isn't wholly independent. "}, "run_times": ["melt and quench of 2 cells with the learned potential PET-MAD, 64 runs (164 atoms): 1,991 to 6,834 s each on 4 vCPUs (AMD EPYC, Intel Xeon).", "r²SCAN relaxation in our DFT code, 128 runs (164 atoms): 151 to 884 s each on 16 vCPUs (AMD EPYC, Intel Xeon).", "HSE06 single point in our DFT code, 4 runs (164 atoms): 485 to 964 s each on 16 vCPUs (AMD EPYC, Intel Xeon)."]}